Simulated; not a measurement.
{"film": "amorphous SiOₓ with x = 1.75", "guest": "Sn", "charge": "0", "method": "Plane-wave PAW DFT in our DFT code, at Γ, in fixed periodic cells with one added atom of the guest. Many starts were proposed by a learned potential, and r²SCAN found every structure here, with a cutoff of 330 eV, coarse grids and a held total spin. Energies are single points at those structures, with a free spin and the program's search for lower electronic states, in r²SCAN, r²SCAN+rVV10 and PBEsol at 570 eV, and in HSE06 and DD-PBE0 at 510 eV. (The cutoffs are smooth, and the program's warnings quote their upper ends, 10% higher.) Another method may prefer another site, spin or path than r²SCAN's. DD-PBE0 is PBE0 with 1/ε∞ of exact exchange, here 0.43. A full shell with a wide gap was tested for a magnetic state only in r²SCAN. There is no spin–orbit coupling, and no thermal or zero-point term. A cell's highest filled and lowest empty Kohn–Sham levels are given where they lie at the guest, shifted for its images, which can put them outside the gap.", "cells": "The film is modelled by 5 periodic cells, with no surface, which were chosen from 12 for a low energy and a wide gap. Each was built from chosen groups, with no dangling bond, by Wooten, Winer and Weaire's bond switching on our own rough springs, at a chosen 2.2 g/cm³, so its chemistry is assumed, and a deposited film has more defects. The learned potential PET-MAD-S 1.6 then relaxed each, with or without a brief anneal, and kept whichever of 30 or more local disturbances lowered it, and r²SCAN+rVV10 relaxed it to zero stress. This record uses 2 of them.", "check_against_measurements": "This film and charge haven't been checked. In the method's main check, which it missed, singly charged ions' barriers in SiO₂ and As₂Se₃ were about a quarter too low. Six looser comparisons were from 56% too low to 31% too high, and four disputed or doubtful measurements were missed by factors of 2 to 9.", "known_errors": "Cells' barriers scatter by a median 21% of their mean. A missed chain leaves a barrier too high, and a missed site too low. Searched twice as hard from another seed, 11 barriers under 2.8 eV moved by a mean of 7% (37% at worst). Higher ones are usually too high: 11 moved by a mean of 12% (39% at worst), mostly downwards. The RPA, at r²SCAN's structures, differed from 113 full shells' barriers by a mean of 4%, and VASP's r²SCAN from 14 barriers by 1%. In cells four times as large, 9 barriers at charge +1 moved by a mean of 1.4%, and 3 other saddles weren't found again. Real films have rarer and deeper traps, and other defects, than a few small cells do.", "film_alone": {"atoms_in_a_cell": {"Si": 40, "O": 70}, "density_g_per_cm3": 2.28, "r²SCAN_permittivity_at_Γ_as_a_median_of_three_cells": {"static": 4.16, "optical": 2.35}, "gap_at_Γ_eV": {"r²SCAN": 4.88, "r²SCAN+rVV10": 4.83, "PBEsol": 4.38, "HSE06": 5.78, "DD-PBE0": 8.06}}, "definitions": "A cell's barrier is the highest top on the lowest chain of hops found that takes the guest from its lowest site to a site at least 10 Å away, and counts from the lowest site. The search, in r²SCAN, pulled the guest from the low sites in many directions, ran elastic bands between some of them, converged the saddles that mattered, and relaxed to both sides of each. The other methods were run only at the first site and r²SCAN's one or two highest tops, so they can miss their own highest. It's that atom's own barrier, with no field and no other defect. The charge is the whole cell's, and the barrier has no correction for its images. The film's strain energy is that of its atoms as they stand, with the guest taken away, over the untouched film. Its lasting change compares the last site with the first, each emptied and relaxed. Two of the film's atoms count as bonded up to 0.33 Å over their covalent radii's sum, unless both are Si, Ge, B or P and they share two or more N, O or C neighbours. A bond is listed as broken or made only if their distance also changes by over 0.5 Å, and a metal's contacts with metals, Si or Ge aren't listed.", "this_charge's_mean_energy_over_the_stablest_at_mid-gap_eV": {"r²SCAN": 0.0, "HSE06": 0.0}, "mean_barrier_eV": {"r²SCAN": 2.0, "r²SCAN+rVV10": 1.97, "PBEsol": 1.81, "HSE06": 2.07, "DD-PBE0": 2.1}, "methods_spread_percent_of_r²SCAN's": 15, "methods_agree_on_the_cells'_order": true, "rates": {"about": "log₁₀ of the rate a second of such a move, from each method's mean barrier, with an assumed prefactor of 10¹³ a second, no field, and the film and the charge unchanged. An error of 0.2 eV is 1.5 powers of ten at 400 °C.", "100 °C": {"r²SCAN": -14.0, "r²SCAN+rVV10": -13.6, "PBEsol": -11.4, "HSE06": -15.0, "DD-PBE0": -15.4, "r²SCAN's_slowest_and_fastest_cells": [-16.4, -11.7]}, "400 °C": {"r²SCAN": -2.0, "r²SCAN+rVV10": -1.7, "PBEsol": -0.6, "HSE06": -2.5, "DD-PBE0": -2.7, "r²SCAN's_slowest_and_fastest_cells": [-3.3, -0.7]}}, "by_cell": {"cell 1": {"search": "322 pulls and 20 bands met 70 sites and 27 converged saddles, in 10,410 force calls, of which the last 3,908 gained little or nothing.", "barrier_eV": {"r²SCAN": 2.18, "r²SCAN+rVV10": 2.15, "PBEsol": 1.9, "HSE06": 2.24, "DD-PBE0": 2.3}, "r²SCAN": {"lowest_site": {"film's_bonds_changed": {"broken": {"Si–O": 1}}, "neighbours_Å": "O 2.03, Si 2.68", "cell's_moment_μB": 0, "highest_filled_level": {"over_the_film's_valence_edge_eV": 1.5, "share_on_the_guest": 0.33}, "lowest_empty_level": {"over_the_film's_valence_edge_eV": 3.76, "share_on_the_guest": 0.55}, "film's_strain_energy_eV": 4.8, "atoms_within_3.6_Å_of_the_guest_xyz": "O -0.90 -1.81 -0.12; Si -2.30 0.63 -1.21; O -1.95 0.95 1.63; O -0.62 3.00 0.87; O 2.56 -1.63 -0.99; Si -2.13 2.43 0.88; Si -0.70 -3.24 -0.75; O -2.66 2.16 -0.61"}, "highest_top": {"distance_from_the_lowest_site_Å": 6.1, "film's_bonds_changed_since_then": {"made": {"Si–O": 1}}, "neighbours_Å": "O 2.42, O 2.46, Si 2.52", "cell's_moment_μB": 0, "highest_filled_level": {"over_the_film's_valence_edge_eV": 2.03, "share_on_the_guest": 0.34}, "lowest_empty_level": {"over_the_film's_valence_edge_eV": 4.25, "share_on_the_guest": 0.52}, "film's_strain_energy_eV": 3.83, "atoms_within_3.6_Å_of_the_guest_xyz": "O -0.34 0.45 2.35; O 0.80 -1.75 1.53; Si -0.82 -1.44 1.90; O -1.86 -0.55 -1.88; O 0.00 -2.41 -1.40; O 0.73 2.54 1.23; O -1.51 1.97 -1.98; Si -0.21 2.03 2.48; Si -1.11 -1.88 -2.45; O -1.69 -2.78 1.30"}, "hops": [{"top_eV": 1.5, "neighbours_at_the_top_Å": "O 2.50, Si 2.66", "next_site_eV": 1.27, "neighbours_there_Å": "O 2.17, Si 2.57", "guest_moves_Å": 1.2, "film's_largest_move_Å": 1.4}, {"top_eV": 1.54, "top_is": "the highest point of a pull or a band, as no saddle converged", "neighbours_at_the_top_Å": "O 2.51, Si 2.65", "next_site_eV": 0.99, "neighbours_there_Å": "O 2.45, O 2.50", "guest_moves_Å": 1.5, "film's_largest_move_Å": 0.9}, {"top_eV": 1.15, "neighbours_at_the_top_Å": "Si 2.84", "next_site_eV": 0.93, "neighbours_there_Å": "O 2.55", "guest_moves_Å": 2.8, "film's_largest_move_Å": 0.2}, {"top_eV": 1.09, "neighbours_at_the_top_Å": "O 2.44", "next_site_eV": 0.6, "neighbours_there_Å": "O 2.34", "guest_moves_Å": 4.3, "film's_largest_move_Å": 0.3, "lesser_sites_passed": 2}, {"top_eV": 2.18, "neighbours_at_the_top_Å": "O 2.42, O 2.46, Si 2.52", "next_site_eV": 0.92, "neighbours_there_Å": "O 2.05, Si 2.65", "guest_moves_Å": 5.0, "film's_largest_move_Å": 1.1, "lesser_sites_passed": 3}, {"top_eV": 1.71, "neighbours_at_the_top_Å": "O 2.29, Si 2.59", "next_site_eV": 1.04, "neighbours_there_Å": "O 2.43", "guest_moves_Å": 3.2, "film's_largest_move_Å": 1.0, "lesser_sites_passed": 1}], "film's_bonds_changed_at_the_end": {"made": {"Si–O": 1}}, "lasting_change_in_the_film_eV": 0.0}}, "cell 2": {"search": "167 pulls and 12 bands met 56 sites and 17 converged saddles, in 5,756 force calls, of which the last 3,920 gained little or nothing.", "barrier_eV": {"r²SCAN": 1.83, "r²SCAN+rVV10": 1.79, "PBEsol": 1.71, "HSE06": 1.9, "DD-PBE0": 1.91}, "r²SCAN": {"lowest_site": {"film's_bonds_changed": {"broken": {"Si–O": 1}}, "neighbours_Å": "O 2.10, O 2.52, Si 2.71", "cell's_moment_μB": 0, "highest_filled_level": {"over_the_film's_valence_edge_eV": 1.11, "share_on_the_guest": 0.38}, "lowest_empty_level": {"over_the_film's_valence_edge_eV": 3.81, "share_on_the_guest": 0.48}, "film's_strain_energy_eV": 5.36, "atoms_within_3.6_Å_of_the_guest_xyz": "O 1.14 1.65 -0.62; O -1.13 2.23 0.36; Si 1.37 0.41 2.30; Si 0.24 2.93 -0.30; O 1.72 -1.98 -1.66; O 0.34 -3.37 -0.03; O 2.96 0.46 1.88"}, "highest_top": {"distance_from_the_lowest_site_Å": 4.0, "film's_bonds_changed_since_then": {"made": {"Si–O": 1}}, "neighbours_Å": "O 2.36", "cell's_moment_μB": 0.0, "guest's_Hirshfeld_moment_μB": 0.17, "highest_filled_level": {"over_the_film's_valence_edge_eV": 3.31, "share_on_the_guest": 0.66}, "film's_strain_energy_eV": 0.76, "atoms_within_3.6_Å_of_the_guest_xyz": "O -2.18 0.90 0.04; O 0.05 0.78 -2.56; O 0.24 -1.29 2.45; Si -2.86 -0.44 0.75; O 2.52 -0.28 1.68; O 2.88 -1.28 -0.69; O -2.26 -0.65 2.25; O -1.28 2.84 -1.34; Si -2.27 2.54 -0.06; Si 0.15 -0.65 -3.36; Si 1.84 -1.45 2.54; O 1.37 -1.53 -2.78; Si -0.45 2.35 -2.65; Si 3.55 -0.35 0.45"}, "hops": [{"top_eV": 1.52, "neighbours_at_the_top_Å": "O 2.56", "next_site_eV": 0.5, "neighbours_there_Å": "O 2.29", "guest_moves_Å": 2.1, "film's_largest_move_Å": 1.4}, {"top_eV": 1.46, "neighbours_at_the_top_Å": "O 2.45", "next_site_eV": 1.63, "neighbours_there_Å": "O 2.52, O 2.62, O 2.64", "guest_moves_Å": 3.3, "film's_largest_move_Å": 0.2}, {"top_eV": 1.83, "neighbours_at_the_top_Å": "O 2.36", "next_site_eV": 0.93, "neighbours_there_Å": "O 2.44, O 2.47", "guest_moves_Å": 4.2, "film's_largest_move_Å": 0.3, "lesser_sites_passed": 2}, {"top_eV": 1.31, "neighbours_at_the_top_Å": "O 2.50", "next_site_eV": 1.22, "neighbours_there_Å": "O 2.50, O 2.56, Si 2.69", "guest_moves_Å": 3.7, "film's_largest_move_Å": 0.4, "lesser_sites_passed": 2}], "film's_bonds_changed_at_the_end": {"made": {"Si–O": 1}}, "lasting_change_in_the_film_eV": 0.0}}}, "run_times": ["further relaxations at one charge, in r²SCAN at the searches' cutoff, in our DFT code, 2 runs (111 atoms): 88 to 91 s each on one H100.", "a stretch of the search for hops, in r²SCAN at the searches' cutoff, in our DFT code, 2 runs (111 atoms): 633 to 1,158 s each on one H100.", "bands that could complete a lower chain, in r²SCAN at the searches' cutoff, in our DFT code, 2 runs (111 atoms): 50 to 67 s each on one H100.", "single points in r²SCAN, with the search for lower states, in our DFT code, 6 runs (110 to 111 atoms): 230 to 2,229 s each on 8 vCPUs (AMD EPYC 9755).", "single points in r²SCAN, then r²SCAN+rVV10, then PBEsol, with the search for lower states, in our DFT code, 4 runs (111 atoms): 172 to 664 s each on 8 vCPUs (AMD EPYC 9755).", "single points in HSE06, then DD-PBE0, with the search for lower states, in our DFT code, 4 runs (111 atoms): 28 to 38 s each on one H100.", "relaxations of the film with the guest taken out, in r²SCAN at the searches' cutoff, in our DFT code, 2 runs (110 atoms): 228 to 252 s each on 4 vCPUs (AMD EPYC 9755)."]}